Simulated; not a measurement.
{"formula": "TaVGaC", "space_group": "P6_3mc", "property": "magnetic ground state among collinear orders", "method": {"name": "r²SCAN", "program": "dft", "known_error": "On metals of V to Ni other than oxides and halides in our tests, it told rightly whether a magnet has a net moment or is an antiferromagnet in 82 of 96, made strong magnets' net moments 14% too large on average, and gave moments to 13 of 22 that have no magnetic order. Its competing phases and elements may have used any of our builds. Put on one zero, their energies agreed within 0.13 meV per atom in nine of ten, but about one magnetic run in fifty ended in another state."}, "notes": ["The moments are spins alone, and a site's is that within a sphere whose radius is about 0.4 of its atom's shortest bond.", "Moments that are too large can reverse the polarisation's sign, as they do in iron.", "The values leave out spin–orbit coupling.", "In our tests r²SCAN made most magnetic metals' net moments too large, a few by over half. A weak moment can be several times too large, and even a large one may not be real."], "caution": "Some of these results are doubtful; see the notes after them.", "values": {"magnetic_order": "ferromagnetic", "kind_of_order_is_decided_in_this_method": false, "net_moment_μB_per_formula_unit": 0.32, "magnetisation_T": 0.071, "site_moments_μB": {"V": 0.28}, "spin_polarisation_at_fermi_level_percent": -12, "list_of_orders": [{"order": "parallel spins", "energy_meV_per_magnetic_atom": 0}, {"order": "spins opposed in 2/3 of the V–V pairs at 3.03 Å", "energy_meV_per_magnetic_atom": 0.8}, {"order": "no moments", "energy_meV_per_magnetic_atom": 1.1}]}, "structure": {"cell": {"a": 3.029, "c": 13.14}, "sites": [["Ta", "2b", "1/3", "2/3", 0], ["V", "2b", "1/3", "2/3", 0.3235], ["Ga", "2b", "1/3", "2/3", 0.6682], ["C", "2a", 0, 0, 0.4022]], "relaxed_in": "r²SCAN", "starting_structure": "a calculated one from the Open Quantum Materials Database"}, "ground_state": {"method": "r²SCAN", "program": "dft", "energy_above_hull_meV_per_atom": 20}, "notes_on_the_results": {"notes": ["By their coarse meshes of k-points, the list's energies can be several meV off.", "The polarisation is averaged over about 0.1 eV, and is negative since it favours the minority spin.", "The magnetic order is undecided, since the lowest states are too close to rank with confidence. One of them has opposed spins and no net moment, and the values are for another. DFT often gives a metal weak moments that the real one lacks, so this one's may not be real.", "No state is clearly lower than this one, of those found from eight collinear starts. The list's distances and energies, per V, are from rougher runs with fewer k-points, on the structure relaxed from parallel spins. With the two compared states relaxed and with the full k-points, the best other state lies 0.1 meV per V lower. That is so slight that parallel spins are shown by convention.", "Its states at the Fermi level have no value with spin–orbit coupling, since the ground state and the further runs with it and without it don't all have the same net moment, which may or may not be the coupling's doing."]}}